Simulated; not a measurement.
{"stack_from_the_bottom_up": "Ir(111) | TiAl(101)", "subject": "The electrical resistance and the adhesion of a clean, sharp join of two conductors, as at the floor of a via in a chip's wiring.", "series": ["Sharp joins with Ir(111) (what changes is the other conductor, and with it the match of the lattices)", "Sharp joins with TiAl(101) (what changes is the other conductor, and with it the match of the lattices)"], "method": {"structure": "Plane-wave PAW r²SCAN in our DFT code, at 0 K, with a smooth cutoff centred on 570 eV and no spin–orbit coupling. The slab has 40 atoms and 27 Å², with vacuum beyond it and a dipole correction. Its crystals share one plane lattice, at which each bulk was relaxed along the normal. Each lead's outer planes keep that bulk's spacing, and the upper ones move as one block. The rest was relaxed with 28 k-points in the plane and 0.2 eV of Gaussian smearing, with spin. The candidate forms were ranked without spin, and only the lowest few were tried with it.", "search": "The learned potentials PET-MAD-XS and PET-MAD proposed forms, in 360 relaxations and short anneals. Those varied each crystal's translation and twin, and the number of each lead's atoms at its face (by whole formula units), which come from or go to its bulk. 2 of 2 independent searches ended within 0.01 J/m² of PET-MAD's lowest. r²SCAN relaxed 6 forms, and the lowest that kept both leads' crystals whole is given. The faces, their terminations and orientation, and the repeat were chosen, and not searched. The interfaces were kept sharp, so mixing and reaction weren't tried.", "resistance": "Landauer transmission at zero bias between two semi-infinite perfect crystals, from plane-wave PAW DFT in our DFT code, in r²SCAN, PBEsol, LAK (the meta-GGA of Lebeda, Aschebrock and Kümmel) and PBEsol+SOC (with spin–orbit coupling), all on one structure. The junction's potential comes from a slab of 76 atoms, with about 15 Å or more of each crystal, k-points that span 38 Å or more, a Gaussian smearing of 0.1 eV and no search for lower electronic states. Each crystal's potential comes from a bulk run of its own. The plane waves fade out smoothly around 570 eV in r²SCAN, 330 eV in PBEsol, 570 eV in LAK and 330 eV in PBEsol+SOC. The conductance per area, G, is averaged over the electrons' energies at 300 K, with the atoms at rest, and is summed over 202 inequivalent k-points in r²SCAN, on a fixed mesh of 20×20. With G₁ and G₂ the perfect crystals' ballistic conductances, the specific resistance is 1/G − (1/G₁ + 1/G₂)/2, a formula that takes the arriving electrons' directions to be randomised. 1 fΩ m² is 10⁻¹⁵ Ω m².", "adhesion": "The work of adhesion parts two materials. A bare lead is left with a perfect, pure face, for which any atoms come from or go to its bulk. Each half keeps the stack's plane lattice, and was shaken and relaxed by r²SCAN, with no search for reconstructions. The energies are single points with 64 k-points and 0.15 eV of smearing, extrapolated to none, each with a search for lower electronic states, which tries other magnetic orders in r²SCAN only. PBEsol and RPBE use r²SCAN's structures, scaled evenly to their own mean volume of the two leads."}, "checks_and_errors": {"resistance": "This method missed its lab check. On sharp joins of 27 pairs of elemental metals, the main method differed from the resistances measured in cold, mostly sputtered multilayers by a factor of 1.8 on average, with 16 too high, and several off by over threefold. A magnet counted by a quarter of the sum of its two spins' resistances. Without the 4 pairs that mix most in those samples the mean factor was 1.6. Where two pairs' measurements differ by over 75%, it ordered them rightly 83% of the time. Through a layer of h-BN it was many orders of magnitude under the one measurement, whose transferred sheet may not have been in clean contact. We found no usable measurement for a conducting liner, a residue or a compound's join. As a second code, SIESTA with TBtrans repeated 88 of our smaller junctions in PBEsol, on the same structures and by the same formula. Of those, 53 had a liner or residue, and 81 were drawn at random. It gave no result on 2 more. It hadn't finished 2 more. Our DFT code's whole resistance differed from SIESTA's by a median 1.9%, and by at most 17%.", "adhesion": "Works of adhesion missed our lab check, on 12 similar pairs, nearly all with Cu. Clean cells at 0 K differed from the measurements, most of which were made hot, by 99% of their size on average (10 too high).", "our_tests_of_these_stacks": "In 12 stacks, longer leads with refined k-points moved the resistance by under 4%, but by 9% through graphene. In eight, denser k-points moved the work by under 1%. Relaxing 4 Å more of each lead moved the work by up to 3%, and the resistance by up to 4% in six joins and by 5, 9 and 21% through three crystalline films. In 12 joins drawn at random, a search of twice the effort from another seed found a form over 0.01 J/m² lower once, by 0.02 J/m². Another orientation can change both values far more. ", "limits": "A real join is often rough, mixed or contaminated. A small repeat has no widely spaced misfit dislocations, and fixes the crystals' orientation and strain."}, "layers_in_r²SCAN": {"lower Ir": {"crystal": "fcc", "surface_cells": 4, "principal_strains_in_the_plane_percent": [2.5, 1.7], "strain_along_the_normal_percent": -1.0}, "upper TiAl": {"crystal": "L10", "surface_cells": 2, "principal_strains_in_the_plane_percent": [-1.7, -2.3], "strain_along_the_normal_percent": 0.7, "least_angle_between_its_closest_rows_and_those_of_the_crystal_below_deg": 0}, "atoms_added_to_the_lower_and_the_upper_lead's_perfect_face": [0, 0]}, "resistance": {"by_method": {"r²SCAN": {"specific_resistance_fOhm_m2": 1.18, "conductance_per_fOhm_m2": 0.4889, "perfect_crystal's_ballistic_conductance_per_fOhm_m2": {"lower Ir": 1.83, "upper TiAl": 0.851}, "percent_of_channels_reflected": {"lower Ir": 73.3, "upper TiAl": 42.5}, "percent_that_must_reflect_for_want_of_a_channel_at_the_same_wavevector_of_this_cell": {"lower Ir": 54.0, "upper TiAl": 0.0}, "change_in_the_resistance_on_every_other_k_point_percent": 0.4}, "PBEsol": {"specific_resistance_fOhm_m2": 1.12, "conductance_per_fOhm_m2": 0.5093, "perfect_crystal's_ballistic_conductance_per_fOhm_m2": {"lower Ir": 1.85, "upper TiAl": 0.878}, "percent_of_channels_reflected": {"lower Ir": 72.5, "upper TiAl": 42.0}, "percent_that_must_reflect_for_want_of_a_channel_at_the_same_wavevector_of_this_cell": {"lower Ir": 53.0, "upper TiAl": 0.0}, "change_in_the_resistance_on_every_other_k_point_percent": 0.7}, "LAK": {"specific_resistance_fOhm_m2": 1.27, "conductance_per_fOhm_m2": 0.4675, "perfect_crystal's_ballistic_conductance_per_fOhm_m2": {"lower Ir": 1.8, "upper TiAl": 0.843}, "percent_of_channels_reflected": {"lower Ir": 74.0, "upper TiAl": 44.5}, "percent_that_must_reflect_for_want_of_a_channel_at_the_same_wavevector_of_this_cell": {"lower Ir": 53.0, "upper TiAl": 1.0}, "change_in_the_resistance_on_every_other_k_point_percent": 0.7}, "PBEsol+SOC": {"specific_resistance_fOhm_m2": 1.21, "conductance_per_fOhm_m2": 0.4839, "perfect_crystal's_ballistic_conductance_per_fOhm_m2": {"lower Ir": 1.76, "upper TiAl": 0.878}, "percent_of_channels_reflected": {"lower Ir": 72.4, "upper TiAl": 44.9}, "percent_that_must_reflect_for_want_of_a_channel_at_the_same_wavevector_of_this_cell": {"lower Ir": 50.0, "upper TiAl": 0.0}, "change_in_the_resistance_on_every_other_k_point_percent": 0.4}}, "range_across_methods_as_percent_of_their_mean": 12.0, "what_it_adds_to_a_via_of_10_by_10_nm_in_r²SCAN_ohm": 11.8, "specific_resistance_if_the_join_scattered_every_electron_at_random_from_r²SCAN's_leads_fOhm_m2": 0.861, "spin": "These resistances are without spin. "}, "adhesion": {"lower Ir | upper TiAl": {"work_of_adhesion_J_m2": {"r²SCAN": 5.51, "PBEsol": 5.78, "RPBE": 4.78}, "work_functions_of_the_parted_faces_in_r²SCAN_eV": {"lower half": 5.52, "upper half": 4.37}}}, "with_copper_for_comparison": {"Cu(111) | Ir(111)": {"specific_resistance_fOhm_m2": {"r²SCAN": 0.486, "PBEsol": 0.488, "LAK": 0.503, "PBEsol+SOC": 0.496}, "work_of_adhesion_J_m2": {"r²SCAN": 3.39, "PBEsol": 3.57, "RPBE": 2.62}}, "Cu(111) | TiAl(101)": {"specific_resistance_fOhm_m2": {"r²SCAN": 1.11, "PBEsol": 1.1, "LAK": 1.11}, "work_of_adhesion_J_m2": {"r²SCAN": 2.8, "PBEsol": 3.14, "RPBE": 2.27}, "notes": ["These resistances are without spin. "]}}, "bonds_and_charges_in_r²SCAN": {"lower Ir | upper TiAl": {"spacing_of_the_two_first_layers_A": 2.09, "their_ranges_of_heights_A": [0.0, 0.09], "pairs_of_the_two_materials": {"Ir-Al": {"shortest_A": 2.57, "within_3.14_A": {"per_nm2": 22.5, "mean_A": 2.6}}, "Ir-Ti": {"shortest_A": 2.63, "within_3.43_A": {"per_nm2": 22.5, "mean_A": 2.67}}}, "atoms_at_the_interface": {"lower Ir": {"Ir": {"atoms": 4, "mean_hirshfeld_moment_muB": 0.01}}, "upper TiAl": {"Ti": {"atoms": 2, "mean_hirshfeld_moment_muB": 0.4}, "Al": {"atoms": 2, "mean_hirshfeld_moment_muB": 0.03}}}}, "the leads' deeper relaxed planes": {"lower Ir": {"Ir": {"atoms": 8, "mean_hirshfeld_moment_muB": 0.0}}, "upper TiAl": {"Ti": {"atoms": 4, "mean_hirshfeld_moment_muB": 0.22}, "Al": {"atoms": 4, "mean_hirshfeld_moment_muB": 0.02}}}}, "notes": ["r²SCAN found moments of up to 1.3 μB in the stack and 1.3 μB in the upper half, counting the slab's far faces.", "RPBE found moments of up to 0.5 μB in the stack and 1.0 μB in the upper half, counting the slab's far faces.", "PBEsol found moments of up to 0.5 μB in the upper half, counting the slab's far faces."], "structure": {"about": "The relaxed slab. Its first 8 atoms and its next 8 are perfect crystal, which the lower and the upper lead continue.", "cell_A": [[5.5614, 0.0, 0.0], [-2.8112, 4.7984, 0.0], [0.0, 0.0, 34.0]], "atoms_A": [["Ir", -0.01, 3.193, 8.697], ["Ir", 1.396, 0.794, 8.697], ["Ir", 2.771, 3.193, 8.697], ["Ir", 4.176, 0.794, 8.697], ["Ir", -1.403, 3.991, 6.5], ["Ir", 0.003, 1.592, 6.5], ["Ir", 1.378, 3.991, 6.5], ["Ir", 2.783, 1.592, 6.5], ["Ti", 0.049, 1.563, 24.384], ["Ti", 1.424, 3.962, 24.384], ["Al", -1.357, 3.962, 24.384], ["Al", 2.83, 1.563, 24.384], ["Ti", -1.328, 2.352, 26.713], ["Ti", 0.048, 4.751, 26.713], ["Al", -2.733, 4.751, 26.713], ["Al", 1.453, 2.352, 26.713], ["Ir", 4.174, 0.798, 15.301], ["Ir", 2.761, 3.201, 15.298], ["Ir", 1.386, 0.802, 15.298], ["Ir", -0.012, 3.197, 15.301], ["Ir", 2.772, 1.599, 13.066], ["Ir", 1.381, 3.989, 13.06], ["Ir", 0.005, 1.59, 13.06], ["Ir", -1.415, 3.998, 13.066], ["Ir", 1.383, 2.396, 10.867], ["Ir", 2.791, -0.004, 10.871], ["Ir", -1.395, 2.395, 10.871], ["Ir", 0.008, -0.003, 10.867], ["Ti", 1.42, 3.966, 17.431], ["Ti", 0.045, 1.566, 17.431], ["Al", 2.823, 1.57, 17.343], ["Al", -1.364, 3.969, 17.343], ["Ti", -0.014, 4.789, 19.719], ["Ti", -1.389, 2.39, 19.719], ["Al", 1.397, 2.386, 19.736], ["Al", -2.789, 4.785, 19.736], ["Ti", 1.434, 0.771, 22.06], ["Ti", 2.809, 3.17, 22.06], ["Al", 0.028, 3.17, 22.055], ["Al", 4.214, 0.771, 22.055]]}, "run_times": ["r²SCAN relaxation of a bulk crystal, in our DFT code (1 atoms): 6 s on 8 vCPUs (AMD EPYC).", "r²SCAN relaxation of a bulk crystal, in our DFT code (2 atoms): 15 s on 16 vCPUs (AMD EPYC).", "r²SCAN relaxation of the bulk crystals on their common plane lattice, in our DFT code (2 atoms): 91 s on 16 vCPUs (Intel Xeon).", "search for the stack's forms with the learned potentials PET-MAD-XS and PET-MAD, 2 runs (40 atoms): 166 to 176 s each on 16 vCPUs (AMD EPYC).", "r²SCAN relaxation of the stack, in our DFT code, 7 runs (40 atoms): 136 to 531 s each on 16 vCPUs (AMD EPYC, Intel Xeon).", "r²SCAN single point, in our DFT code, 5 runs (20 to 40 atoms): 592 to 1,792 s each on 16 vCPUs (AMD EPYC, Intel Xeon).", "r²SCAN relaxation of one of the parted halves, in our DFT code, 3 runs (20 atoms): 24 to 112 s each on 16 vCPUs (AMD EPYC, Intel Xeon).", "PBEsol relaxation of a bulk crystal, in our DFT code (1 atoms): 5 s on 8 vCPUs (AMD EPYC).", "PBEsol relaxation of a bulk crystal, in our DFT code (2 atoms): 19 s on 16 vCPUs (Intel Xeon).", "PBEsol single point, in our DFT code, 3 runs (20 to 40 atoms): 117 to 371 s each on 16 vCPUs (AMD EPYC, Intel Xeon).", "RPBE relaxation of a bulk crystal, in our DFT code (1 atoms): 5 s on 8 vCPUs (AMD EPYC).", "RPBE relaxation of a bulk crystal, in our DFT code (2 atoms): 17 s on 16 vCPUs (AMD EPYC).", "RPBE single point, in our DFT code, 3 runs (20 to 40 atoms): 153 to 311 s each on 16 vCPUs (AMD EPYC, Intel Xeon).", "r²SCAN transmission in our DFT code, 2 runs (76 atoms): 40 to 108 s each on one H100.", "PBEsol transmission in our DFT code (76 atoms): 33 s on one H100.", "LAK transmission in our DFT code (76 atoms): 41 s on one H100.", "PBEsol+SOC transmission in our DFT code (76 atoms): 112 s on one H100."]}